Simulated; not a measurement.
{"film": "CoSi2", "face": "CoSi₂(110)", "precursor": "CoCp(CO)2", "co_reactants": ["SiH4", "H2"], "abbreviations": {"CpH": "cyclopentadiene, C5H6", "Cp": "cyclopentadienyl, C5H5"}, "about": "A calculated cycle of thermal atomic layer deposition (ALD), in growth on one face of the film itself, so it says nothing of nucleation on another material. Its values are calculated, and use a measurement only where they say so. The precursor and the process may never have been tried, and volatility wasn't calculated. * marks an adsorbed species, (g) a gas and (s) a solid. Formulas show which atoms are joined, and no multiple bonds.", "caveat": "In rev-vdW-DF2's tests of this slab with Cl, CO and an adatom, a finer k-mesh than the energies' moved an energy of adsorption by up to 0.03 eV (1.8%), a wider cell (where the site was the same) by 0.02 eV (1.3%), and more held layers by 0.03 eV (1.8%), where the percentages are of those energies' mean size.", "series": ["Thermal ALD on CoSi₂(110) with SiH4 and then H2, in which the metal's precursor changes", "Thermal ALD on CoSi₂(110) from CoCp(CO)2, in which the co-reactant changes", "Thermal ALD from CoCp(CO)2 and SiH4 and then H2, in which the film or its face changes"], "conditions": "CoCp(CO)2 at 10 Pa for 2 s, then SiH4 at 100 Pa for 10 s, then H2 at 100 Pa for 10 s, each followed by 5 s in vacuum.", "method": {"slab": "The slab was cut from the crystal at rev-vdW-DF2's lattice (a = 5.349 Å), and is 7.6 Å thick, with its lowest 60% of atoms held and Co and Si outermost. In rev-vdW-DF2 its surface energy is 16% above that of the lowest face that was tried, (111), at chemical potentials midway between those of the film's equilibria with its two neighbouring solids.", "dft": "Plane-wave PAW DFT in our DFT code. Each adsorbed fragment and each step was calculated alone on a slab about 11 to 14 Å wide. Learned potentials proposed poses and paths, and rev-vdW-DF2 gave the structures and the adsorbates' harmonic vibrations. r²SCAN+rVV10, optB88-vdW and RPBE are single points on those. optB88-vdW is close kin to rev-vdW-DF2, so their agreement shows little. RPBE has no dispersion, and can leave a molecule unbound on those structures, which acts as a false barrier to its landing, so its kinetics means little for bulky precursors.", "network": "The steps were listed by rule: the loss of each ligand, the scissions of small fragments, chosen transfers of H and of ligands, and the ways to volatile products. A step outside that list may be faster. A metal complex or silane that any of our cycles doses is taken only in the pose in which it lands, even where a step makes it on the face. Some have a form that is lower by 0.2 to about 2 eV, so such a step can be far too slow. A larger ligand breaks down only by the one or two routes that a rough search with the learned potential PET-MAD found easiest, and takes H in one order. That choice matters: for one Ru precursor, adding other cycles' carbon fragments cut the growth 7 to 600 times, and the precursor's own deposition thousands of times.", "rates": "Harmonic transition-state theory, on the adsorbates' own modes less a saddle's lowest, with those under 50 cm⁻¹ raised to that, and ideal gases with their full entropy. There's no tunnelling, and equivalent paths count once. Diffusion and a molecule's landing in its adsorbed state are assumed to have no barrier. An atom joins or leaves a solid, with no barrier, as a bare adatom. On a flat face a lone one usually lies well above the solid, so the last ligand may leave more easily at a real step or island. A metal atom can also do so with one of the face's O, as at a kink, and in a further run with one halogen. Either can give etching, which may or may not be real. Where DFT's layers of a compound film's own elements, or of Al or Zn, gather into islands, atoms also pass straight between those and the solids, which can speed etching as well as growth, though a step's values are a lone adatom's. Other atoms first have to leave theirs.", "simulation": "Our own mean-field rate equations, with 15 sites a nm² and nothing fitted to measurements, ran from the clean face for up to 100 cycles. Residues can go on building up for thousands, so even a growth that isn't marked as still changing may later fall, or stop. By-products never return, one with a metal, Si or B but no C or H leaves no faster than its vapour pressure in that functional allows (where it isn't also a reactant, and the calculated solids and 100 Pa of O2 can make it up; RPBE's is often many powers of ten above the others', and can give false etching), and the face keeps its structure. In a cycle, residues stay on top and block the face, and a solid that their chemical potentials favour is only noted. The precursor was also run by itself, on the steps that all its cycles on this face share, and once more with its metal's carbides, nitrides, oxides and phosphides free to grow and one atomic layer of the film within reach. Any carbon of its own can also become graphite, with no barrier, in a third such run, and in no other. In those three its own O, and its N except on a nitride, are crowded as its other fragments are. No other solid has a surface of its own, so the model can miss the growth of an oxide that ends a real window. The cycles ended sooner only where they repeated exactly, or were very slow to integrate. Any others are marked as still changing if their deposit varied by over 5% plus 0.005 atoms a nm² in the last 30, unless they swing. A swing's mean can depend on the time steps. The metal and each calculated compound of the film's two elements can grow, with no barrier to nucleation or to mixing, though a bare metal atom reaches a compound only through its pure solid, and one atomic layer of the earlier film can react in each cycle, or in the whole of a reactant's run by itself. Many windows rest on that depth. Si or B that nothing takes up stays adsorbed, so its dose limits itself by assumption. Bare foreign adatoms that are under 1e-20 a site name no solid, unless the face also holds islands of them, or bare carbon chains.", "crowding": "A fragment's binding weakens as in DFT's layers of it, or of one with the same two or more atoms other than H, and steeply beyond the densest, which a small cell can make too sharp for a large ligand. Any other, and NH3, is raised by the layer's spreading pressure times its van der Waals footprint, and if it's volatile by at most its binding. Any attraction in DFT's layers is left out, unless single atoms gather into islands. A gas with a calculated vapour pressure counts as volatile above 1e-4 Pa, a sharp switch that can itself start or stop the growth. Only this cycle's own layers lend their curves, so another cycle on this face may crowd the same fragment differently. A molecule that may lie on top of the layer takes almost no room, so one that evaporates slowly can pile up past a layer. A metal complex's saddle is raised as its reactants are, and any other by the mean of its two sides. There are no hydrogen bonds between unlike species, so NH3 and H2O are hindered too much. In 5678 of our rev-vdW-DF2 calculations of a fragment or a saddle in a layer of another, made after this rule was chosen, the mean rise was 0.52 eV, and 0.80 eV by this rule, whose mean error was 0.50 eV (77% of the rises' mean size). 40% of those layers were of O, CO, Cl or F, and 75% on pure metals. A full layer can jam, since a step's products need their whole size in it, which can give a false lack of growth. Growth can be very sensitive to those sizes: making one residue 7% smaller cut one cycle's a hundredfold, and giving fragments that differ only in H their own sizes, in place of one, moved some onsets by over 200 K, in several functionals alike. The model also assumes that H crowds only H, that bare metal atoms crowd only each other, that a co-reactant's own O, N, halogen, Si, B, Al or Zn species crowd only each other (but for O beside a halide or oxide precursor), and that all the rest crowd each other. In DFT's layers those groups do crowd each other. The assumption stands in for a real layer's defects and for reactions on top of it, so the groups' amounts can add up to more than a real face holds. One further run has a single group. Where a layer was calculated in two cells, and its lone fragment binds more strongly in the wider one than in the narrower, that gain is left out, as is any smaller repulsion."}, "checks_against_measurements": ["This model missed our pass mark against published processes (70% of each outcome right, and temperatures within 50 K, better than guessing their median and 75% in order). So did an earlier version, whose cases guided its changes. It ran at its own doses, on flat faces, and is fitted to no case, but wasn't built blind to any. Growth counted, self-limited or not, at any temperature that the paper tried, unless one foreign solid stayed favoured. The figures are rev-vdW-DF2's. Its new cases are too few for a pass. Of 6 processes that grew the metal, it grew it in 3, but all of those are just old cases with one more dose. In 6 that grew an oxide or a nitride, it grew no metal, but nothing else either. For 7 precursors, its temperatures of decomposition were a mean 219 K from the published ones (42% of the absolute temperature; +162 K with its sign), or 120 K (23%; +40 K) if their carbon can become graphite, against 85 K for guessing their median. Many of the published ones are only upper bounds, and one is disputed. On the old cases, which are no test of the changes, it grew the metal in 19 of the 24 that did (RPBE in 4, and rev-vdW-DF2 in 2 if every adsorbate crowds every other), and wrongly in 3 of the 11 that didn't. It was off by 78 K (16%; +58 K) in 18 lowest reported temperatures of growth, against 47 K for guessing, and by 267 K (50%; +255 K) in 8 of decomposition, or 126 K (24%; +37 K) with graphite, against 86 K. Temperatures outside 50 to 650 °C count as those ends, and without graphite 9 of the 15 precursors didn't decompose below 650 °C. Most of the processes that grew the metal burn the ligands of Ru, Rh or Ir, and none confirms the model's growth from a chloride, or of a silicide or an aluminide.", "The model also missed our pass mark on published processes for Co, Cu, Ni, Pt, W and four nitrides, with no silicide or aluminide among them. They were listed beforehand, but the model was then changed after runs on closely related cycles, and a few weren't calculated. In rev-vdW-DF2 it grew the metal in 13 of 15 that did (7 if every adsorbate crowds every other, and 4 in RPBE), though two of those were only a Cu precursor's own decomposition. The count stayed at 13 until more of nitrogen's steps were added, which made it 14, but that came after these results had been seen, so the gain is no test. It grew the metal in just 2 of 12 more that had been set aside as poorer tests. It grew a conducting nitride in 2 of 10 that did, and only from 450 °C. Of 28 that gave an oxide, another nitride or nothing, it wrongly grew the conductor in 11 (4 with that crowding), and nothing in 14. With O₂ or O₃ as the only co-reactant, all 12 processes of Co, Cu, Ni and W really gave oxides, but it gave the metal in 7. It was off by a mean 122 K (23% of the absolute temperature; +89 K with its sign) in 11 lowest reported temperatures of growth, most of all on the nitrides, against 79 K for guessing their median. In 11 temperatures of decomposition, many only bounds and none on Cu or Ni, it was off by 264 K (51%; +264 K), or 135 K (26%; +84 K) with graphite, against 66 K. Those figures count as 650 °C the 2 that didn't grow below that, and the 7 that didn't decompose (1 with graphite).", "Against the tabulated enthalpies of 26 whole reactions of 12 precursors (halides, carbonyls and RuO₄), for each molecule of precursor, the mean absolute error was 1.57 eV (47% of the mean size) in rev-vdW-DF2, 1.59 (47%) in r²SCAN+rVV10, 1.94 (57%) in optB88-vdW and 1.76 (52%) in RPBE. Every one was too far uphill in every method, so the methods' spread doesn't show this error. VASP repeated three of them in all but RPBE, and was a further 0.05 to 0.36 eV uphill (2% to 13% of the error). In rev-vdW-DF2, 93 differences between them of over 0.3 eV (5.1 on average) were 15% off, and 95% had the right sign. So rev-vdW-DF2 missed our pass mark (0.5 eV and 15%). For 3 that burn two precursors' ligands, the mean absolute error was 5.53 eV (8.9% of the mean size) in rev-vdW-DF2, 4.46 (7.1%) in r²SCAN+rVV10, 5.67 (9.1%) in optB88-vdW and 4.88 (7.8%) in RPBE. So rev-vdW-DF2 missed our pass mark (the same).", "Against 15 barriers of small molecules on Ru, Rh, Ir and NiAl, derived from measurements (three are those of functionals that match molecular beams, one of them RPBE), the mean absolute error was 0.41 eV (46% of the mean size) in rev-vdW-DF2, 0.50 (55%) in r²SCAN+rVV10, 0.35 (39%) in optB88-vdW and 0.16 (18%) in RPBE. On average rev-vdW-DF2 put the 7 from the gas 0.56 eV (77%) too low, the 5 splittings on the surface 0.29 eV (31%) too low and the 3 recombinations 0.28 eV (22%) too high. In rev-vdW-DF2, 29 differences between them of over 0.2 eV (0.87 on average) were 58% off, and 86% had the right sign. So rev-vdW-DF2 missed our pass mark (0.2 eV and 25%, with differences under 50% off and 85% right in sign). RPBE met it. Trends between faces are barely tested. No measured case had a halogen, a precursor or a large ligand, or was on Mo or a silicide.", "Against 9 binding energies of H, O and small molecules on Ru, Rh and Ir, derived from measurements, the mean absolute error was 0.33 eV (29% of the mean size) in rev-vdW-DF2, 0.49 (43%) in r²SCAN+rVV10, 0.33 (29%) in optB88-vdW and 0.29 (25%) in RPBE. In rev-vdW-DF2, all of them were too strong. RPBE's error is mostly that of NH₃ and two alkanes, which it binds too weakly or not at all. In rev-vdW-DF2, 7 differences between them of over 0.2 eV (0.61 on average) were 25% off, and 100% had the right sign. So rev-vdW-DF2 missed our pass mark (0.2 eV and 25%, with differences under 50% off and 85% right in sign). Trends between faces are barely tested. No measured case had a halogen, a precursor or a large ligand, or was on Mo or a compound."], "this_network": {"fragments": 71, "steps": {"with a saddle": 99, "with no saddle on their lowest proposed path": 1, "with an estimated top": 1, "dropped, since a fragment of theirs falls apart by itself": 1}, "layers": 16}, "how_steps_are_given": "Each functional's list is the reaction energy and the barrier (electronic, in eV), and log10 of the rate constant per second at 200, 300 and 400 °C. All are for the bare face, and count from reactants that lie apart, so crowding changes them. A rate is the constant times each reactant's coverage, and a landing's is for one site at its dose's pressure. The bonds and the prefactor are rev-vdW-DF2's, and the prefactor goes with the electronic barrier at 300 °C. The lists of fastest steps rank only scissions, chosen transfers and desorption, and not additions or most other reverse steps, which may be faster.", "cycle": {"simulation": "rev-vdW-DF2's at 375 °C", "outcome": "self-limited growth, with solid SiC favoured", "its last cycle's balance for each Co atom, to two figures, without traces but with side reactions, which an endless supply of gas can make huge": "CoCp(CO)2(g) + 2 SiH4(g) → CoSi2(s) + 0.048 CpH(g) + 0.3 CH2CHCCH(g) + 0.66 CH3CCH(g) + 0.65 C2H2(g) + 2 CO(g) + 3.3 H2(g) + 0.082 CH3(g) + 0.2 CH4(g)", "route": "One closed route along that cycle's net flows, for one unit of CoSi2. Others run beside it, so its net reaction needn't be the balance. On balance this route takes up no H2.", "net": {"reaction": "CoCp(CO)2(g) + 2 SiH4(g) → CoSi2(s) + CH3CCH(g) + C2H2(g) + 2 CO(g) + 7/2 H2(g)", "electronic energy, and free energy at 200, 300 and 400 °C with each gas at 1 bar, in eV": {"rev-vdW-DF2": [3.3, 0.1, -0.51, -1.12], "r²SCAN+rVV10": [3.51, 0.31, -0.29, -0.91], "optB88-vdW": [3.43, 0.23, -0.38, -0.99], "RPBE": [3.23, 0.03, -0.57, -1.19]}, "agreement": "The functionals agree on the sign at 300 °C, where they differ by up to 0.28 eV, or 64% of its mean size.", "by_other_methods": {"about": "Enthalpy at 298 K, partly from measurement. The gases and the solid's free atoms are in each method, in Gaussians, with rev-vdW-DF2's vibrations. The atoms condense by their elements' measured enthalpies of sublimation (CRC Handbook, 2000), and a compound forms from its elements in rev-vdW-DF2. It has no spin–orbit coupling, whose lowering of a heavy atom would put deposition further downhill. No rate or simulation uses it. Against the tabulated enthalpies of 12 reductions of gaseous halides and oxides by H₂, the mean absolute error was 0.46 eV (20% of the mean size) in ωB97M-V, 0.55 (23%) in ωB97M(2) and 0.35 (15%) in CCSD(T). So ωB97M-V missed our pass mark (0.5 eV and 15%). On the 26 reactions by which the slabs' methods were checked, the mean absolute error was 0.72 eV (21% of the mean size) in ωB97M-V, 0.85 (25%) in ωB97M(2) and 0.32 (9.4%) in CCSD(T). On the 3 that burn ligands, the mean absolute error was 1.68 eV (2.7% of the mean size) in ωB97M-V, 1.68 (2.7%) in ωB97M(2) and 0.32 (2.1%) in CCSD(T) (on the 1 that gave a value). No scored case had Rh or Ir. The double hybrid ωB97M(2) can break down on Ni and Co complexes: it gives 4.0 eV for Ni(CO)4 → Ni + 4 CO, over twice CCSD(T)'s 1.9. No scored case had Co.", "enthalpy_at_25_°C_eV": {"ωB97M-V": 1.19, "ωB97M(2)": 4.15}}}, "doses": [{"dose": "CoCp(CO)2", "sum": "CoCp(CO)2(g) + 2 Si* → CoSi2(s) + CHCHCCHCH* + 2 CO(g) + 1/2 H2(g)", "steps": [{"step": "CoCp(CO)2(g) → CoCp(CO)2*", "rev-vdW-DF2": [-1.81, 0.0, 3.8, 3.7, 3.7], "r²SCAN+rVV10": [-2.11, 0.0, 3.8, 3.7, 3.7], "optB88-vdW": [-1.82, 0.0, 3.8, 3.7, 3.7], "RPBE": [-0.28, 0.0, 1.3, 0.9, 0.6]}, {"step": "CoCp(CO)2* → CoCp(CO)* + CO*, with no saddle by assumption", "note": "Many starts of CoCp(CO)2* fell apart as they relaxed on the learned potential PET-MAD, so the simulation lets it split and rejoin with no saddle, beside any path that has one. DFT didn't test that.", "reaction_energy_eV": {"rev-vdW-DF2": -1.24, "r²SCAN+rVV10": -1.34, "optB88-vdW": -1.21, "RPBE": -1.46}}, {"step": "CoCp(CO)* → Co(Cp)* + CO*", "rev-vdW-DF2": [-0.5, 0.61, 6.3, 7.4, 8.2], "r²SCAN+rVV10": [-0.5, 0.77, 4.6, 6.0, 7.0], "optB88-vdW": [-0.33, 0.54, 7.0, 8.0, 8.7], "RPBE": [-0.25, 0.61, 6.3, 7.5, 8.2], "bonds_at_the_saddle": "Co–C 2.36 Å", "log10_prefactor": 12.8}, {"step": "Co(Cp)* → Co* + (Cp)*", "rev-vdW-DF2": [-0.43, 0.39, 10.0, 10.7, 11.2], "r²SCAN+rVV10": [-0.44, 0.43, 9.5, 10.3, 10.9], "optB88-vdW": [-0.53, 0.29, 11.0, 11.5, 11.9], "RPBE": [-0.49, 0.19, 12.1, 12.4, 12.7], "bonds_at_the_saddle": "Co–C 2.67 Å", "log10_prefactor": 14.1}, {"step": "(Cp)* → CHCHCHCHCH*", "rev-vdW-DF2": [0.03, 0.83, 5.4, 6.9, 7.9], "r²SCAN+rVV10": [-0.09, 0.69, 6.9, 8.2, 9.0], "optB88-vdW": [0.0, 0.94, 4.3, 6.0, 7.1], "RPBE": [-0.03, 0.84, 5.3, 6.8, 7.9], "bonds_at_the_saddle": "C–C 2.19 Å", "log10_prefactor": 14.2}, {"step": "CHCHCHCHCH* → CHCHCCHCH* + H*", "rev-vdW-DF2": [-0.68, 0.56, 8.3, 9.1, 9.7], "r²SCAN+rVV10": [-0.94, 0.43, 9.7, 10.3, 10.7], "optB88-vdW": [-0.63, 0.61, 7.8, 8.7, 9.3], "RPBE": [-0.5, 0.61, 7.8, 8.7, 9.4], "bonds_at_the_saddle": "C–H 1.44 Å", "log10_prefactor": 14.1}, {"step": "CO* → CO(g)", "times": "2", "rev-vdW-DF2": [1.72, 1.72, -1.8, 1.2, 3.3], "r²SCAN+rVV10": [1.85, 1.85, -3.2, 0.1, 2.4], "optB88-vdW": [1.71, 1.71, -1.7, 1.3, 3.4], "RPBE": [1.39, 1.39, 1.7, 4.1, 5.8], "log10_prefactor": 16.3}, {"step": "2 H* → H2*", "times": "1/2", "rev-vdW-DF2": [0.13, 0.34, 10.7, 11.4, 11.8], "r²SCAN+rVV10": [0.29, 0.49, 9.2, 10.1, 10.7], "optB88-vdW": [0.09, 0.34, 10.7, 11.4, 11.8], "RPBE": [0.07, 0.31, 11.1, 11.7, 12.1], "bonds_at_the_saddle": "H–H 1.38 Å", "log10_prefactor": 14.4}, {"step": "H2* → H2(g)", "times": "1/2", "rev-vdW-DF2": [0.39, 0.39, 11.3, 11.8, 12.2], "r²SCAN+rVV10": [0.52, 0.52, 9.9, 10.7, 11.2], "optB88-vdW": [0.36, 0.36, 11.6, 12.1, 12.4], "RPBE": [0.22, 0.22, 13.0, 13.1, 13.1], "log10_prefactor": 15.3}, {"step": "Co* → Co(s)", "reaction_energy_eV": {"rev-vdW-DF2": 1.18, "r²SCAN+rVV10": 1.08, "optB88-vdW": 1.07, "RPBE": 1.26}}, {"step": "1/2 Co(s) + Si* → 1/2 CoSi2(s)", "times": "2", "reaction_energy_eV": {"rev-vdW-DF2": -0.68, "r²SCAN+rVV10": -0.55, "optB88-vdW": -0.61, "RPBE": -0.56}}]}, {"dose": "SiH4", "sum": "2 SiH4(g) → 4 H2(g) + 2 Si*", "steps": [{"step": "SiH4(g) → SiH3* + H*", "times": "2", "note": "No minimum was found for SiH4*, whose pieces stand for it.", "rev-vdW-DF2": [-1.28, 0.0, 5.2, 5.1, 5.1], "r²SCAN+rVV10": [-1.64, 0.0, 5.2, 5.1, 5.1], "optB88-vdW": [-1.17, 0.0, 5.2, 5.1, 5.1], "RPBE": [-0.72, 0.0, 5.2, 5.1, 5.1]}, {"step": "SiH3* → SiH2* + H*", "times": "2", "rev-vdW-DF2": [0.03, 0.17, 11.9, 12.2, 12.4], "r²SCAN+rVV10": [-0.13, 0.16, 12.1, 12.3, 12.5], "optB88-vdW": [0.15, 0.2, 11.6, 11.9, 12.2], "RPBE": [0.06, 0.19, 11.7, 12.0, 12.3], "bonds_at_the_saddle": "Si–H 2.33 Å", "log10_prefactor": 13.7}, {"step": "SiH2* → SiH* + H*", "times": "2", "rev-vdW-DF2": [-0.36, 0.02, 12.9, 12.9, 12.9], "r²SCAN+rVV10": [-0.53, 0.0, 13.0, 13.1, 13.1], "optB88-vdW": [-0.28, 0.09, 12.2, 12.3, 12.4], "RPBE": [-0.4, 0.0, 13.0, 13.1, 13.1], "bonds_at_the_saddle": "Si–H 2.02 Å", "log10_prefactor": 13.1}, {"step": "SiH* → Si* + H*", "times": "2", "rev-vdW-DF2": [0.36, 0.63, 7.0, 8.1, 8.9], "r²SCAN+rVV10": [0.41, 0.77, 5.5, 6.9, 7.9], "optB88-vdW": [0.27, 0.56, 7.8, 8.8, 9.5], "RPBE": [0.41, 0.68, 6.4, 7.7, 8.5], "bonds_at_the_saddle": "Si–H 2.20 Å", "log10_prefactor": 13.7}, {"step": "2 H* → H2*", "times": "4", "values": "as above"}, {"step": "H2* → H2(g)", "times": "4", "values": "as above"}]}, {"dose": "H2", "sum": "CHCHCCHCH* + H2(g) → CH3CCH(g) + C2H2(g)", "steps": [{"step": "CHCHCCHCH* → CHCHCCH* + CH*", "rev-vdW-DF2": [0.84, 1.81, -5.6, -2.3, 0.0], "r²SCAN+rVV10": [0.77, 1.93, -6.9, -3.4, -1.0], "optB88-vdW": [0.83, 1.77, -5.2, -2.0, 0.2], "RPBE": [0.75, 1.87, -6.2, -2.9, -0.5], "bonds_at_the_saddle": "C–C 2.52 Å", "log10_prefactor": 13.6}, {"step": "CHCHCCH* → CHCHCC* + H*", "rev-vdW-DF2": [0.9, 1.75, -3.3, -0.3, 1.8], "r²SCAN+rVV10": [0.87, 1.83, -4.1, -1.0, 1.2], "optB88-vdW": [0.98, 1.81, -3.9, -0.8, 1.3], "RPBE": [1.0, 1.82, -4.0, -0.9, 1.3], "bonds_at_the_saddle": "C–H 1.66 Å", "log10_prefactor": 15.1}, {"step": "CHCHCC* → C2H2* + C2*", "rev-vdW-DF2": [0.22, 1.15, 1.5, 3.6, 5.1], "r²SCAN+rVV10": [-0.05, 1.07, 2.4, 4.3, 5.7], "optB88-vdW": [0.16, 1.11, 1.9, 3.9, 5.3], "RPBE": [0.19, 1.23, 0.6, 2.8, 4.4], "bonds_at_the_saddle": "C–C 2.14 Å", "log10_prefactor": 13.7}, {"step": "H2(g) → H2*", "rev-vdW-DF2": [-0.39, 0.0, 5.8, 5.7, 5.7], "r²SCAN+rVV10": [-0.52, 0.0, 5.8, 5.7, 5.7], "optB88-vdW": [-0.36, 0.0, 5.8, 5.7, 5.7], "RPBE": [-0.22, 0.0, 5.7, 5.5, 5.3]}, {"step": "C2H2* → C2H2(g)", "rev-vdW-DF2": [2.65, 2.65, -10.1, -5.3, -2.0], "r²SCAN+rVV10": [3.03, 3.03, -14.1, -8.6, -4.8], "optB88-vdW": [2.56, 2.56, -9.1, -4.5, -1.3], "RPBE": [2.01, 2.01, -3.2, 0.3, 2.8], "log10_prefactor": 18.0}, {"step": "C2* + CH* → CHCC*", "rev-vdW-DF2": [-0.5, 1.14, 1.1, 3.2, 4.7], "r²SCAN+rVV10": [-0.31, 1.44, -2.0, 0.6, 2.4], "optB88-vdW": [-0.46, 1.14, 1.2, 3.3, 4.7], "RPBE": [-0.43, 1.18, 0.7, 2.9, 4.4], "bonds_at_the_saddle": "C–C 2.26 Å", "log10_prefactor": 13.3}, {"step": "H2* → 2 H*", "rev-vdW-DF2": [-0.13, 0.21, 12.0, 12.3, 12.5], "r²SCAN+rVV10": [-0.29, 0.2, 12.2, 12.5, 12.7], "optB88-vdW": [-0.09, 0.25, 11.7, 12.0, 12.3], "RPBE": [-0.07, 0.24, 11.8, 12.1, 12.3], "bonds_at_the_saddle": "H–H 1.38 Å", "log10_prefactor": 14.2}, {"step": "CHCC* + H* → CHCCH*", "rev-vdW-DF2": [-0.08, 0.68, 6.2, 7.5, 8.4], "r²SCAN+rVV10": [0.1, 0.84, 4.5, 6.1, 7.1], "optB88-vdW": [-0.15, 0.7, 6.1, 7.3, 8.2], "RPBE": [-0.29, 0.68, 6.2, 7.5, 8.4], "bonds_at_the_saddle": "C–H 1.62 Å", "log10_prefactor": 13.5}, {"step": "CHCCH* + H* → CH2CCH*", "rev-vdW-DF2": [-0.65, 0.42, 8.9, 9.6, 10.1], "r²SCAN+rVV10": [-0.52, 0.51, 7.9, 8.8, 9.4], "optB88-vdW": [-0.7, 0.5, 8.0, 8.9, 9.5], "RPBE": [-0.59, 0.62, 6.7, 7.8, 8.6], "bonds_at_the_saddle": "C–H 1.76 Å", "log10_prefactor": 13.3}, {"step": "CH2CCH* + H* → CH3CCH*", "rev-vdW-DF2": [-0.55, 0.61, 7.4, 8.5, 9.3], "r²SCAN+rVV10": [-0.56, 0.7, 6.4, 7.7, 8.6], "optB88-vdW": [-0.52, 0.68, 6.7, 7.9, 8.8], "RPBE": [-0.72, 0.58, 7.7, 8.8, 9.5], "bonds_at_the_saddle": "C–H 1.73 Å", "log10_prefactor": 13.8}, {"step": "CH3CCH* → CH3CCH(g)", "rev-vdW-DF2": [2.52, 2.52, -8.2, -3.6, -0.5], "r²SCAN+rVV10": [2.87, 2.87, -11.9, -6.7, -3.1], "optB88-vdW": [2.44, 2.44, -7.3, -2.9, 0.1], "RPBE": [1.69, 1.69, 0.7, 3.6, 5.7], "log10_prefactor": 18.5}]}]}, "competing_reactions": {"fastest_steps_of_each_reactant_and_ligand": {"CoCp(CO)2*": [{"step": "CoCp(CO)2* → CoCp(CO)* + CO*, with no saddle by assumption", "values": "as above"}, {"step": "CoCp(CO)2* → Co(CO)2* + (Cp)*", "rev-vdW-DF2": [-0.62, 0.33, 10.1, 10.8, 11.2], "r²SCAN+rVV10": [-0.67, 0.3, 10.5, 11.1, 11.4], "optB88-vdW": [-0.61, 0.29, 10.6, 11.2, 11.5], "RPBE": [-0.66, 0.21, 11.5, 11.9, 12.2], "bonds_at_the_saddle": "Co–C 2.85 Å", "log10_prefactor": 13.7}, {"step": "CoCp(CO)2* → CoCp(CO)* + CO*", "rev-vdW-DF2": [-1.24, 0.38, 9.1, 9.8, 10.3], "r²SCAN+rVV10": [-1.34, 0.5, 7.8, 8.7, 9.3], "optB88-vdW": [-1.21, 0.33, 9.6, 10.2, 10.6], "RPBE": [-1.46, 0.45, 8.3, 9.2, 9.7], "bonds_at_the_saddle": "Co–C 2.19 Å", "log10_prefactor": 13.1}, {"step": "CoCp(CO)2* → CoCp(CO)2(g)", "rev-vdW-DF2": [1.81, 1.81, -0.7, 2.6, 4.8], "r²SCAN+rVV10": [2.11, 2.11, -3.9, -0.1, 2.6], "optB88-vdW": [1.82, 1.82, -0.8, 2.5, 4.8], "RPBE": [0.28, 0.28, 13.0, 13.1, 13.1], "log10_prefactor": 18.4}], "H2*": [{"step": "H2* → 2 H*", "values": "as above"}, {"step": "H2* → H2(g)", "values": "as above"}], "(Cp)*": [{"step": "(Cp)* → CHCHCHCHCH*", "values": "as above"}, {"step": "(Cp)* → cyclo[CCHCHCHCH]* + H*", "rev-vdW-DF2": [0.38, 1.23, 2.4, 4.4, 5.9], "r²SCAN+rVV10": [0.28, 1.17, 3.0, 4.9, 6.3], "optB88-vdW": [0.4, 1.3, 1.6, 3.8, 5.3], "RPBE": [0.31, 1.41, 0.5, 2.8, 4.5], "bonds_at_the_saddle": "C–H 1.82 Å", "log10_prefactor": 15.2}], "CO*": [{"step": "CO* → CO(g)", "values": "as above"}, {"step": "CO* → C* + O*", "rev-vdW-DF2": [-0.12, 2.06, -9.5, -5.8, -3.2], "r²SCAN+rVV10": [-0.36, 2.14, -10.3, -6.5, -3.8], "optB88-vdW": [-0.15, 2.07, -9.5, -5.8, -3.2], "RPBE": [0.16, 2.39, -13.0, -8.6, -5.6], "bonds_at_the_saddle": "C–O 1.78 Å", "log10_prefactor": 12.4}]}, "the_precursor_alone": {"about": "One dose and purge of the precursor on the clean face at 400 °C, in rev-vdW-DF2's simulation.", "gases_given_off_less_taken_up_per_nm2": {"CO(g)": 14, "CoCp(CO)2(g)": -7.3, "H2(g)": 2.7, "C2H2(g)": 1.0, "CH2CHCCH(g)": 0.022}, "left_on_each_nm2": {"Co*": 5.0, "CHCHCCHCH*": 3.2, "cyclo[CH(Si)CHCHCHCH]*": 2.8, "CHCC*": 1.0, "CHCHCHCCH*": 0.14, "Co(cyclo[CCHCHCHCH])*": 0.11}, "one_of_its_routes": "CoSi2(s) + CoCp(CO)2(g) → CoSi(s) + Co* + cyclo[CH(Si)CHCHCHCH]* + 2 CO(g)", "steps": [{"step": "CoCp(CO)2(g) → CoCp(CO)2*", "values": "as above"}, {"step": "CoCp(CO)2* → CoCp(CO)* + CO*, with no saddle by assumption", "values": "as above"}, {"step": "CoCp(CO)* → Co(Cp)* + CO*", "values": "as above"}, {"step": "Co(Cp)* → Co* + (Cp)*", "values": "as above"}, {"step": "CO* → CO(g)", "times": "2", "values": "as above"}, {"step": "CoSi2(s) → CoSi(s) + Si*", "reaction_energy_eV": {"rev-vdW-DF2": 0.18, "r²SCAN+rVV10": 0.16, "optB88-vdW": 0.19, "RPBE": 0.08}}, {"step": "(Cp)* + Si* → cyclo[CH(Si)CHCHCHCH]*", "rev-vdW-DF2": [0.09, 0.74, 7.1, 8.5, 9.5], "r²SCAN+rVV10": [0.11, 0.95, 4.8, 6.7, 7.9], "optB88-vdW": [0.14, 0.76, 6.8, 8.3, 9.3], "RPBE": [-0.32, 0.59, 8.7, 9.9, 10.7], "bonds_at_the_saddle": "Si–C 2.54 Å", "log10_prefactor": 15.0}]}, "by_thermodynamics": {"about": "Each reactant's most favourable overall reaction by itself or with the film, whatever its rate, among the calculated solids and this network's gases, by rev-vdW-DF2's free energy at 300 °C.", "CoCp(CO)2": {"reaction": "9 CoSi2(s) + CoCp(CO)2(g) → 10 CoSi(s) + SiO2(s) + 7 SiC(s) + 5/2 H2(g)", "electronic energy, and free energy at 200, 300 and 400 °C with each gas at 1 bar, in eV": {"rev-vdW-DF2": [-9.93, -10.2, -10.16, -10.11], "r²SCAN+rVV10": [-10.56, -10.84, -10.8, -10.74], "optB88-vdW": [-10.26, -10.53, -10.5, -10.44], "RPBE": [-6.83, -7.1, -7.07, -7.01]}, "agreement": "The functionals agree on the sign at 300 °C, where they differ by up to 3.73 eV, or 39% of its mean size."}, "SiH4": {"reaction": "SiH4(g) → Si(s) + 2 H2(g)", "electronic energy, and free energy at 200, 300 and 400 °C with each gas at 1 bar, in eV": {"rev-vdW-DF2": [-0.24, -0.74, -0.84, -0.94], "r²SCAN+rVV10": [-0.18, -0.69, -0.78, -0.88], "optB88-vdW": [-0.2, -0.7, -0.8, -0.9], "RPBE": [0.0, -0.51, -0.6, -0.7]}, "agreement": "The functionals agree on the sign at 300 °C, where they differ by up to 0.24 eV, or 32% of its mean size."}, "H2": "none"}, "decomposition_in_the_gas": {"method": "Single points in Gaussian bases in our DFT code, on PBE0-D3(BJ) structures, for the single steps that a search with the learned potential OrbMol-v2 found likeliest. Saddles have transition-state theory's rates, and bonds that break without one a ceiling, from rejoining at every collision. The rates are for 10 Pa of the vapour in 100 Pa of N2, and are forward ones alone, so less is lost where the products rejoin. Surfaces, chains and routes of several steps aren't counted, and can be far faster. Against 5 measured rates of silanes' and aluminium alkyls' eliminations at high pressure, the rates were off by a mean factor of 18.1 in ωB97M-V, 19.8 in PBE0-D3(BJ) and 86.0 in r²SCAN-D4. As free-energy barriers, in ωB97M-V, 8 differences between them of over 0.2 eV (0.68 on average) were 29% off, and 100% had the right sign. So ωB97M-V missed our pass mark (tenfold, with differences under 50% off and 85% right in sign). No transition metal's rate was checked, nor the slowing at low pressure. These rates aren't in the simulation.", "CoCp(CO)2": {"fastest_at_400_°C": "CoCp(CO)2 → CoCp(CO) + CO", "doubts": ["Some of these results are doubtful; see the notes after them."], "log10 of a ceiling on the calculated channels' forward rate per second at 200, 300 and 400 °C": {"ωB97M-V": [4.1, 5.4, 6.0], "PBE0-D3(BJ)": [2.8, 4.5, 5.5], "r²SCAN-D4": [-2.6, 1.0, 3.4], "ωB97M(2)": [-14.5, -8.8, -4.8], "CCSD(T)": [-1.1, 2.2, 4.2]}, "notes_on_the_results": {"doubts": ["The fastest channel, CoCp(CO)2 → CoCp(CO) + CO, needs a change of spin, so its real rate may be lower by many powers of ten.", "ωB97M-V's energy of CoCp(CO)2 → CoCp(CO) + CO is 66 kJ/mol below CCSD(T)'s 187 (both electronic), so the main value is unsure.", "The energy of CoCp(CO)2 → CoCp(CO) + CO by ωB97M(2) lies 108 kJ/mol outside the other functionals' 121 to 201 (all electronic). Either side may be wrong."]}}, "SiH4": {"fastest_at_400_°C": "SiH4 → SiH2 + H2", "doubts": ["This molecule is one of the check's. At 837 °C and high pressure, ωB97M-V's rate for single molecules is 7.4 times too slow."], "log10 of the calculated channels' forward rate per second at 200, 300 and 400 °C": {"ωB97M-V": [-13.9, -9.4, -6.3], "PBE0-D3(BJ)": [-14.8, -10.2, -6.9], "r²SCAN-D4": [-15.2, -10.5, -7.2], "ωB97M(2)": [-14.9, -10.2, -7.0], "CCSD(T)": [-14.4, -9.8, -6.7]}}, "H2": {"fastest_at_400_°C": "H2 → 2 H", "log10 of a ceiling on the calculated channels' forward rate per second at 200, 300 and 400 °C": {"ωB97M-V": [-39.8, -31.6, -25.8], "PBE0-D3(BJ)": [-38.0, -30.1, -24.5], "r²SCAN-D4": [-39.4, -31.3, -25.6], "ωB97M(2)": [-39.8, -31.6, -25.8], "CCSD(T)": [-40.2, -31.9, -26.1]}}}}, "simulated_growth": {"about": "Simulated every 25 °C. Growth is the metal's atoms a nm² in the last cycle, and counts from 0.15. It's unlimited, as in chemical vapour deposition, if it's over 30 or if a dose of the precursor by itself still deposits over a quarter as much after 200 to 1,900 s of it, on the shared steps, which lack any traps or routes that this cycle's add. That deposit may then still be changing, by tenfold or more. What one reactant deposits otherwise is named at about that share, and etching is a net loss of the metal. Such rates assume an endless supply of gas. Self-limited growth needn't be saturated, since the cycle may clear the residues that stop a reactant by itself. A window is where growth is self-limited, the metal's share of the deposit is within 9 at.% of the film's, the precursor doesn't go on depositing with its residues, and no foreign solid is named. One is named only if it's favoured at the end of every dose (in unlimited growth, of the precursor's), among the elements and the incomplete set of compounds, nearly all binary, that were calculated. The face also has to hold over one atom a nm² of each of its foreign elements, even if only in whole ligands, so a solid may be favoured within a window too. Of several, the one that gains most for each of its atoms is named, though another may be more stable. All four functionals put every checked deposition from a halide, a carbonyl or RuO4 too far uphill, by about half of its enthalpy's mean size, so a lack of growth, or etching, may be false even where they agree.", "doubt": "As the precursor lands, a ligand already lets go of much of its hold on the metal, so its binding includes that, and its first barriers aren't those of the whole molecule. Whether a search finds such a form is partly chance, and can make similar precursors' binding differ by over 2 eV. The precursor's carbon has no sink in the model's main runs, so any that stays shuts the face, and limits the growth by assumption. A lack of deposition by the precursor alone, or a window's upper end, is therefore no sign that it's stable. In the other limit, if its carbon can also become graphite with no barrier, which may be too easy, the precursor alone first goes on depositing at 450 °C in rev-vdW-DF2. Only bare C atoms and chains become graphite, so any other fragments can jam the face, and delay that by over 100 K. At 325 °C in rev-vdW-DF2; 300 to 350 °C in optB88-vdW the cycles don't settle, but swing, and their mean is given. Such swings need the model's uniform layer, and may not be real.", "rev-vdW-DF2": {"outcomes": {"50 to 150 °C": "no growth of CoSi2", "175 to 325 °C": "no growth of CoSi2, with solid SiC favoured", "350 to 375 °C": "self-limited growth, with solid SiC favoured", "400 to 500 °C": "self-limited growth, with solid C favoured", "525 to 650 °C": "self-limited growth"}, "°C": [100, 150, 200, 250, 300, 350, 400], "Co in a cycle": [0, 0, 0, 0, 0.03, 0.44, 2.5], "Si in a cycle": [0, 0, 0, 0, 0.059, 0.88, 5.0], "Co from the precursor alone, with no sink for its carbon": [0, 0, 0, 0, 0, 0.0056, 0], "Co from the precursor alone, if its residues can form solids, and its carbon graphite, with no barrier": [0, 0, 0, 0, 0, 0.0054, 0.019], "still_changing_in_the_last_cycle": "50 and 100 °C", "earlier_cycles_that_did_grow_where_the_last_doesn't,_if_ten_or_more": {"75 °C": 11}, "where_the_layer_swings_from_cycle_to_cycle_so_that_the_last_ones'_mean_is_given": "325 °C", "C left in broken ligands by its first dose": [33, 37, 37, 37, 37, 36, 34], "at_325_°C_where_the_cycles_give_no_growth": {"left_on_each_nm2": {"Si*": 15, "CHCHCCHCH*": 4.8, "CHCHCH*": 0.05}}}, "r²SCAN+rVV10": {"outcomes": {"50 to 200 °C": "no growth of CoSi2", "225 to 375 °C": "no growth of CoSi2, with solid SiC favoured", "400 to 500 °C": "self-limited growth, with solid SiC favoured", "525 to 650 °C": "self-limited growth"}, "°C": [100, 150, 200, 250, 300, 350, 400], "Co in a cycle": [0, 0, 0, 0, 0, 0.018, 0.17], "Si in a cycle": [0, 0, 0, 0, 0.0057, 0.035, 0.33], "Co from the precursor alone, with no sink for its carbon": [0, 0, 0, 0, 0, 0, 0], "Co from the precursor alone, if its residues can form solids, and its carbon graphite, with no barrier": [0, 0, 0, 0, 0, 0, 0], "still_changing_in_the_last_cycle": "75 °C", "C left in broken ligands by its first dose": [37, 38, 39, 40, 40, 40, 40], "at_375_°C_where_the_cycles_give_no_growth": {"left_on_each_nm2": {"Si*": 15, "CHCHCCHCH*": 4.5, "CHCHCH*": 0.46}, "most_limiting_step": "(Cp)* + H* → CpH*, in the dose and purge of H2. Its barrier on the bare face is 0.68 eV. Made ten times faster both ways, it raises the growth a few cycles later from 0.054 to 0.095, the most of 29 tried that pile up no residue. Over the last 20 of 200 more cycles the mean growth is 0.091 with that haste, and 0.052 without."}}, "optB88-vdW": {"outcomes": {"50 to 150 °C": "no growth of CoSi2", "175 to 325 °C": "no growth of CoSi2, with solid SiC favoured", "350 to 500 °C": "self-limited growth, with solid C favoured", "525 to 650 °C": "self-limited growth"}, "°C": [100, 150, 200, 250, 300, 350, 400], "Co in a cycle": [0, 0, 0, 0, 0.028, 0.55, 3.8], "Si in a cycle": [0, 0, 0, 0, 0.056, 1.1, 7.7], "Co from the precursor alone, with no sink for its carbon": [0, 0, 0, 0, 0, 0, 0.0087], "Co from the precursor alone, if its residues can form solids, and its carbon graphite, with no barrier": [0, 0, 0, 0, 0, 0, 0.013], "still_changing_in_the_last_cycle": "50 and 225 °C", "earlier_cycles_that_did_grow_where_the_last_doesn't,_if_ten_or_more": {"75 °C": 20}, "where_the_layer_swings_from_cycle_to_cycle_so_that_the_last_ones'_mean_is_given": "300 to 350 °C", "C left in broken ligands by its first dose": [32, 38, 38, 38, 38, 38, 35], "at_325_°C_where_the_cycles_give_no_growth": {"left_on_each_nm2": {"Si*": 15, "CHCHCCHCH*": 4.9}}}, "RPBE": {"outcomes": {"50 to 100 °C": "no growth of CoSi2", "125 to 325 °C": "no growth of CoSi2, with solid SiC favoured", "350 to 375 °C": "self-limited growth, with solid SiC favoured", "400 to 650 °C": "self-limited growth"}, "°C": [100, 150, 200, 250, 300, 350, 400], "Co in a cycle": [0, 0, 0, 0.0058, 0.041, 0.41, 1.7], "Si in a cycle": [0.0066, 0, 0, 0.012, 0.081, 0.83, 3.5], "Co from the precursor alone, with no sink for its carbon": [0, 0, 0.011, 0, 0, 0.0052, 0.0063], "Co from the precursor alone, if its residues can form solids, and its carbon graphite, with no barrier": [0, 0, 0.011, 0, 0, 0, 0.021], "still_changing_in_the_last_cycle": "50 and 100 to 125 °C", "earlier_cycles_that_did_grow_where_the_last_doesn't,_if_ten_or_more": {"75 °C": 11, "325 °C": 82}, "C left in broken ligands by its first dose": [15, 18, 13, 10, 9.6, 9.1, 7.7], "at_325_°C_where_the_cycles_give_no_growth": {"left_on_each_nm2": {"Si*": 15, "CHCHCCHCH*": 2.7, "CHCHCH*": 0.69}, "most_limiting_step": "CHCHCCHCH* → CHCHCCH* + CH*, in the dose and purge of H2. Its barrier on the bare face is 1.87 eV. Made ten times faster both ways, it raises the growth a few cycles later from 0.15 to 0.38, the most of 27 tried that pile up no residue. Over the last 20 of 200 more cycles the mean growth is 0.38 with that haste, and 0.12 without."}}, "rev-vdW-DF2, if every adsorbate crowds every other": {"50 to 125 °C": "no growth of CoSi2", "150 °C": "no growth of CoSi2, with solid SiC favoured", "175 to 325 °C": "no growth of CoSi2, with solid C favoured", "350 to 525 °C": "self-limited growth, with solid C favoured", "550 to 650 °C": "self-limited growth"}}, "one_simulated_cycle": {"about": "Cycle 100 of rev-vdW-DF2's simulation at 375 °C, on each nm². Only the largest amounts are given.", "doses": [{"dose": "CoCp(CO)2", "gases_given_off_less_taken_up": {"CO(g)": 2.6, "CoCp(CO)2(g)": -1.3, "H2(g)": 0.57, "C2H2(g)": 0.41, "CH2CHCCH(g)": 0.039}, "left_after_its_purge": {"Si*": 12, "CHCHCCHCH*": 2.2, "CHCHCH*": 1.6, "CHCC*": 0.75, "cyclo[CH(Si)CHCHCHCH]*": 0.48, "Co*": 0.33}, "change_in_solids": {"CoSi2(s)": 0.95}}, {"dose": "SiH4", "gases_given_off_less_taken_up": {"H2(g)": 5.4, "SiH4(g)": -2.6, "C2H2(g)": 0.072, "CpH(g)": 0.025}, "left_after_its_purge": {"Si*": 15, "CHCHCCHCH*": 2.6, "CHCHCH*": 1.6, "CHCC*": 0.82}, "change_in_solids": {"CoSi2(s)": 0.33}}, {"dose": "H2", "gases_given_off_less_taken_up": {"H2(g)": -1.8, "CH3CCH(g)": 0.84, "C2H2(g)": 0.35, "CH2CHCCH(g)": 0.34, "CH4(g)": 0.26, "CH3(g)": 0.11, "CpH(g)": 0.036}, "left_after_its_purge": {"Si*": 15, "CHCHCCHCH*": 1.8, "CHCHCH*": 1.6, "CHCC*": 0.35}, "change_in_solids": {}}]}, "simulated_window_up_to_400_°C": {"rev-vdW-DF2": "none", "r²SCAN+rVV10": "none", "optB88-vdW": "none", "RPBE": "400 °C", "agreement": "The functionals disagree on whether there is one.", "rev-vdW-DF2, if every adsorbate crowds every other": "none", "what the precursor's own deposition leaves of each window if its carbon can also become graphite with no barrier": {"RPBE": "400 °C"}, "self-limited growth, without the window's other conditions": {"rev-vdW-DF2": "350 to 400 °C", "r²SCAN+rVV10": "400 °C", "optB88-vdW": "350 to 400 °C", "RPBE": "350 to 400 °C"}}}